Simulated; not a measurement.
{"molecule": "ZrCl3(OSiH3)", "what": "The cross section and rate for the ionisation of trichloro(siloxo)zirconium by electrons, with its polarisability, in the gas", "formula": "H3Cl3OSiZr", "ligands": {"OSiH3": "siloxo"}, "about": "Each species is calculated as one molecule in vacuum, in its lowest form found. Molecules are chosen to fill series, and some have never been made.", "series": ["The ions of MCl3(OSiH3), in the gas", "The ions of ZrCl3X, in the gas"], "method": {"structure": "The lowest form found of the neutral, a singlet, from starts that the learned potential OrbMol-v2 proposed. It was relaxed in ωB97X-D3(BJ), in PySCF.", "cross_section": "The binary-encounter-Bethe (BEB) model of Kim and Rudd (Phys. Rev. A 50, 3954), a formula with no fitted constant, on the binding and kinetic energies of Hartree–Fock orbitals from PySCF 2.15.1. Those are in def2-TZVP. The level with the largest share (80%) of the orbital that ωB97X-D3(BJ)'s ion lacks is moved to ωB97M-V's vertical ionisation energy, as is any that lies above that, and the others keep Hartree–Fock's energies, which are often too deep. The rates depend strongly on those levels, so they're rougher than the peak. It's the total over all the ions that a collision gives, but leaves out excitation followed by autoionisation. Orbitals of like energies are listed together. Atoms beyond Ne have that basis uncontracted, and SBKJC core potentials, after Huo and Kim (Chem. Phys. Lett. 319, 576). Ionisation from those cores is left out.", "on_G₀W₀'s_levels": "The same sum, on ωB97X-D3(BJ)'s orbitals in that basis, with their binding energies from PySCF's G₀W₀ (density-fitted, by analytic continuation), and with no level moved. Each estimates a band of the photoelectron spectrum, without spin–orbit coupling, though beyond about 20 eV a real band often breaks up into satellites. Levels that DFT puts deeper than 40 eV only keep DFT's energies, and are marked so. A level's make-up is Löwdin's, in the free atoms' orbitals.", "dipole_and_polarisability": "ωB97M-V without its VV10 term, in PySCF, with all electrons in x2c-TZVPPall and diffuse functions. The polarisability is the electronic part alone, from the dipole in small static fields."}, "checks_against_measurements": ["On 1 measured peak cross section of a transition metal's compound, BEB on Hartree–Fock's levels is off by 0.30 Å² (2.0%), but that is too few to judge. BEB on G₀W₀'s levels is off by 9.7%.", "The rates, and the cross sections away from the peak, aren't checked.", "On 23 measured first photoelectron bands of transition metals' compounds (mostly closed shells), G₀W₀ is off by a mean of 0.25 eV (2.6%) and at most 0.7 eV, which passes the limit of 5% that was set beforehand. Their deeper levels aren't checked.", "On 16 measured polarisabilities (of hydrides, halides, three metallocenes and OsO4), ωB97M-V is off by a mean of 0.31 Å³ (3.6%), which passes the limit of 6% that was set beforehand, as do its trends. It had no case like this one, so this counts as unchecked."], "vertical_ionisation_energy_eV": {"ωB97M-V": 11.63, "PBE0-D3(BJ)": 11.01, "r²SCAN-D4": 10.61, "B2GP-PLYP-D3(BJ)": 11.69, "CCSD(T)": 11.75}, "Hartree–Fock_orbitals_[binding_eV,kinetic_eV,electrons]": [[12.7, 23.5, 2], [12.8, 26.7, 4, "moved to the ionisation energy"], [13.2, 22.8, 6], [13.6, 21.0, 4], [14.3, 25.4, 6], [16.2, 44.3, 4], [16.8, 38.7, 2], [20.6, 30.0, 2], [29.4, 16.1, 6], [35.7, 73.7, 2], [44.1, 40.8, 6], [71.3, 27.8, 2], [560.2, 794.4, 2]], "BEB_cross_section_Å²": {"12 eV": 0.0723, "15 eV": 1.64, "20 eV": 5.98, "30 eV": 11.8, "50 eV": 16.5, "70 eV": 17.5, "100 eV": 17.0, "200 eV": 13.4, "500 eV": 7.83, "1000 eV": 4.73}, "its_peak": {"eV": 74, "Å²": 17.5}, "BEB_rate_coefficient_for_Maxwellian_electrons_m³_per_s": {"kT = 2 eV": {"value": 2.2e-16, "with_the_methods'_highest_and_lowest_ionisation_energies": [2.1e-16, 3e-16]}, "kT = 3 eV": {"value": 2.4e-15, "with_the_methods'_highest_and_lowest_ionisation_energies": [2.4e-15, 3e-15]}, "kT = 5 eV": {"value": 2e-14, "with_the_methods'_highest_and_lowest_ionisation_energies": [2e-14, 2.2e-14]}, "kT = 10 eV": {"value": 1.1e-13, "with_the_methods'_highest_and_lowest_ionisation_energies": [1.1e-13, 1.2e-13]}}, "on_G₀W₀'s_levels": {"G₀W₀_levels_[binding_eV,kinetic_eV,electrons,make-up]": [[11.8, 23.9, 2, "100% Cl 3p"], [11.9, 30.4, 4, "57% Cl 3p, 20% O 2p"], [12.4, 24.0, 6, "69% Cl 3p"], [12.8, 21.2, 4, "68% Cl 3p"], [13.3, 25.5, 6, "80% Cl 3p"], [14.5, 40.8, 4, "59% O 2p"], [15.3, 43.5, 2, "49% O 2p, 21% H 1s"], [18.8, 26.6, 2, "35% Si 3s, 28% H 1s"], [24.6, 16.1, 6, "90% Cl 3s"], [30.2, 74.8, 2, "74% O 2s"], [38.8, 40.5, 6, "95% Zr 4p"], [62.7, 27.8, 2, "97% Zr 4s", "DFT's"], [523.8, 793.8, 2, "100% O 1s", "DFT's"]], "BEB_cross_section_Å²": {"12 eV": 0.0274, "15 eV": 2.43, "20 eV": 7.38, "30 eV": 13.8, "50 eV": 18.8, "70 eV": 19.7, "100 eV": 19.0, "200 eV": 14.9, "500 eV": 8.6, "1000 eV": 5.18}, "its_peak": {"eV": 71, "Å²": 19.7}, "BEB_rate_coefficient_for_Maxwellian_electrons_m³_per_s": {"kT = 2 eV": 3e-16, "kT = 3 eV": 3.2e-15, "kT = 5 eV": 2.4e-14, "kT = 10 eV": 1.4e-13}, "agreement": "Its first level, at 11.84 eV, is 2% above ωB97M-V's vertical ionisation energy without its spin–orbit shift. Its peak is 13% above that on Hartree–Fock's levels, and its rate at kT = 3 eV is 31% above theirs."}, "in_ωB97M-V": {"dipole_moment_D": 2.12, "mean_polarisability_Å³": 16.7}, "atoms_in_ωB97X-D3(BJ)_Å": "Zr 0.000 0.000 0.000; Cl 1.824 0.262 1.428; Cl -1.376 1.881 0.086; Cl -1.202 -1.918 0.560; Si 1.261 -0.385 -3.292; O 0.653 -0.194 -1.765; H 0.728 0.695 -4.152; H 2.737 -0.307 -3.226; H 0.839 -1.707 -3.807", "run_times": ["ωB97X-D3(BJ) relaxations of a neutral species, with its vibrations, and its single points in four functionals and with spin–orbit coupling, and its ions at that structure, its Hartree–Fock orbitals and its dipole in small fields, in PySCF (9 atoms): 919 s on 8 vCPUs (AMD EPYC).", "ωB97X-D3(BJ) single points of a neutral and its cation, with the neutral's Hartree–Fock orbitals and G0W0 levels, in PySCF (9 atoms): 286 s on 8 vCPUs (AMD EPYC)."]}